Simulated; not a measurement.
{"formula": "Rb3Ca2Cl2F5", "space_group": "I4/mmm", "property": "relaxed structure and formation energy", "method": {"name": "r²SCAN", "program": "dft", "known_error": "On oxides and halides in our tests, it missed measured formation enthalpies by 0.07 eV per atom and volumes by 1% on average. Its competing phases and elements may have used any of our builds. Put on one zero, their energies agreed within 0.13 meV per atom in nine of ten, but about one magnetic run in fifty ended in another state."}, "notes": ["A learned potential took the relaxation's first steps, and DFT finished it. No distortion of lower symmetry was looked for, except any that an order of spins or orbitals brings, so the crystal may be unstable against one.", "The hull is built from a list of measured and predicted phases of these elements, in the same method. Most of those were relaxed by a learned potential and then loosely by DFT, which in a few left the potential's cell as it was.", "A label such as Rb1 counts that element's sites, in the structure's order.", "The formation energy is relative to bcc Rb, fcc Ca, Cl₂ molecules and F₂ molecules.", "Our list of phases has no other structure of this formula, so none was compared.", "The gap of a halide in r²SCAN is typically 25 to 35% too narrow, by our tests."], "values": {"formation_energy_eV_per_atom": -3.319, "energy_above_hull_meV_per_atom": 34, "cohesive_energy_eV_per_atom": 4.44, "band_gap_eV": 6.2, "gap_is_direct": true, "least_direct_gap_eV": 6.2, "density_g_per_cm3": 3.23, "volume_Å3_per_atom": 21.52, "magnetic_order": "none", "dimensions_of_bonding": 3, "is_polar": false, "nearest_neighbours_Å": {"Ca–F": 2.2, "Ca–Cl": 2.76, "Rb–F": 3.13}, "neighbours": {"Rb1": "12 F (8 at 3.13 and 4 at 3.19 Å) [RbF₁₂ cuboctahedron]", "Rb2": "4 F at 3.18 Å and 5 Cl (4 at 3.23 and 1 at 3.33 Å)", "Ca": "5 F (1 at 2.20 and 4 at 2.25 Å) and 1 Cl at 2.76 Å [CaF₅Cl octahedron]", "Cl": "1 Ca at 2.76 Å and 5 Rb (4 at 3.23 and 1 at 3.33 Å)", "F1": "2 Ca at 2.20 Å (180° apart) and 4 Rb at 3.19 Å", "F2": "2 Ca at 2.25 Å (178° apart) and 4 Rb (2 at 3.13 and 2 at 3.18 Å)"}, "shortest_distances_of_other_pairs_Å": {"Rb–Ca": 3.87}, "lowest_mixture_of_other_formulas": [{"formula": "RbCaF3", "space_group": "Pm-3m", "share_of_atoms": 0.417, "formation_energy_eV_per_atom": -3.72, "structure_is_from": "the Materials Project"}, {"formula": "RbCl", "space_group": "Fm-3m", "share_of_atoms": 0.333, "formation_energy_eV_per_atom": -2.225, "structure_is_from": "the Materials Project"}, {"formula": "CaF2", "space_group": "Fm-3m", "share_of_atoms": 0.25, "formation_energy_eV_per_atom": -4.245, "structure_is_from": "the Materials Project"}], "energy_above_that_mixture_meV_per_atom": 34}, "structure": {"cell": {"a": 4.509, "c": 25.403}, "sites": [["Rb", "2a", 0, 0, 0], ["Rb", "4e", 0, 0, 0.1738], ["Ca", "4e", 0, 0, 0.4133], ["Cl", "4e", 0, 0, 0.3048], ["F", "2b", 0, 0, 0.5], ["F", "8g", 0, 0.5, 0.0855]], "relaxed_in": "r²SCAN", "before_relaxation": {"source": "a calculated one from the Alexandria database", "space_group": "I4/mmm", "cell": {"a": 4.566, "c": 25.916}, "sites": [["Rb", "2a", 0, 0, 0], ["Rb", "4e", 0, 0, 0.176], ["Ca", "4e", 0, 0, 0.4138], ["Cl", "4e", 0, 0, 0.306], ["F", "2b", 0, 0, 0.5], ["F", "8g", 0, 0.5, 0.0855]]}}, "notes_on_the_results": {"notes": ["Through its 1 Cl and 5 F, Ca shares corners with 5 Ca (Ca–F–Ca 178 to 180°). That count leaves out Rb.", "No moments survive from a start with parallel spins.", "The band gap is direct, at Γ."]}, "run_times": {"relaxation_and_ground_state": ["The learned potential PET-MAD, first guess at the structure, which DFT may not use (12 atoms): 12 s on 4 vCPUs (Intel Xeon).", "r²SCAN single point, 2 runs (12 atoms): 9 s (49 k-points, spin-polarised) and 12 s (144 k-points) on 4 vCPUs (Intel Xeon).", "r²SCAN relaxation (12 atoms, 49 k-points, 5 steps): 11 s on 4 vCPUs (Intel Xeon).", "r²SCAN single point with band energies, 2 runs (12 atoms, 49 k-points): 8 s (bands at 3 k-points) and 10 s (bands at 49 k-points) on 4 vCPUs.", "Together these used 4.1 vCPU-minutes."]}}